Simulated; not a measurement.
{"formula": "B6As", "space_group": "R-3m", "property": "relaxed structure and formation energy", "method": {"name": "r²SCAN", "program": "dft", "known_error": "On alloys and other crystals with few anions or none in our tests, it missed measured formation enthalpies by 0.05 eV per atom and volumes by 1.5% on average."}, "notes": ["A learned potential took the relaxation's first steps, and DFT finished it. No distortion of lower symmetry was looked for, except any that an order of spins or orbitals brings, so the crystal may be unstable against one.", "The hull is built from a list of measured and predicted phases of these elements, in the same method. Most of those were relaxed by a learned potential and then loosely by DFT, which in a few left the potential's cell as it was.", "A label such as B1 counts that element's sites, in the structure's order.", "Our list of phases has no other structure of this formula, so none was compared.", "The gap in r²SCAN is typically 20 to 30% too narrow, by our tests."], "values": {"formation_energy_eV_per_atom": -0.21, "energy_above_hull_meV_per_atom": 0, "cohesive_energy_eV_per_atom": 5.93, "band_gap_eV": 2.88, "gap_is_direct": false, "least_direct_gap_eV": 2.97, "density_g_per_cm3": 3.59, "volume_Å3_per_atom": 9.22, "magnetic_order": "none", "dimensions_of_bonding": 3, "is_polar": false, "nearest_neighbours_Å": {"B–B": 1.73, "B–As": 2.0}, "neighbours": {"B1": "6 B at 1.77 to 1.90 Å", "B2": "5 B (2 at 1.73, 2 at 1.78 and 1 at 1.81 Å) and 1 As at 2.00 Å", "As": "3 B at 2.00 Å and 1 As at 2.39 Å"}, "lowest_mixture_of_other_formulas": [{"formula": "B", "share_of_atoms": 0.714}, {"formula": "BAs", "space_group": "F-43m", "share_of_atoms": 0.286, "formation_energy_eV_per_atom": -0.104, "structure_is_from": "the Materials Project"}], "energy_above_that_mixture_meV_per_atom": -180}, "measured": ["The measured band gap is 3.47 eV, an indirect gap, extrapolated to 0 K, by photoluminescence, on bulk crystals, taken here to be of the form with space group R-3m (Klein et al., Journal of Applied Physics, 2012).", "The measured mean linear thermal expansion is 5.1 × 10⁻⁶/K, from 298 to 1,280 K, by x-ray diffraction, on a powder (Cherednichenko and Solozhenko, arXiv:1907.03144, 2019).", "The measured linear thermal expansion is 5.3 × 10⁻⁶/K, along c, from 298 to 1,280 K, by x-ray diffraction, on a powder (Cherednichenko and Solozhenko, arXiv:1907.03144, 2019). Expansion usually quickens as a crystal warms, so a value that takes in higher temperatures tends to lie above the one at 300 K.", "The measured linear thermal expansion is 5 × 10⁻⁶/K, in the basal plane, from 298 to 1,280 K, by x-ray diffraction, on a powder (Cherednichenko and Solozhenko, arXiv:1907.03144, 2019). Expansion usually quickens as a crystal warms, so a value that takes in higher temperatures tends to lie above the one at 300 K.", "A measured gap includes the effects of vibrations and of spin–orbit coupling, which usually narrow it, and an optical one is lower again by the exciton's binding. Where the gap is indirect, a value that isn't said to be direct or indirect may be the lowest direct gap.", "Measured: band gap 3.47 eV.", "Measured: band gap 3.2 eV.", "Measured: density 3.583 g/cm³ (boron carbide type, rhombohedral, 300 K, X-ray).", "Measured: density 3.59 g/cm³ (boron carbide type, rhombohedral, 300 K, pycnometric).", "Measured on B6As (R-3m): smallest direct gap 3.46 eV (film, room-temperature spectroscopic ellipsometry)."], "structure": {"cell": {"a": 6.132, "c": 11.897}, "sites": [["B", "18h", 0.1033, 0.8967, 0.3816], ["B", "18h", 0.1503, 0.8497, 0.5279], ["As", "6c", 0, 0, 0.1004]], "relaxed_in": "r²SCAN", "before_relaxation": {"source": "a calculated one from the Materials Project", "space_group": "R-3m", "cell": {"a": 6.137, "c": 11.895}, "sites": [["B", "18h", 0.1032, 0.8968, 0.3815], ["B", "18h", 0.1502, 0.8498, 0.5279], ["As", "6c", 0, 0, 0.1006]]}}, "notes_on_the_results": {"notes": ["The formation energy is relative to α-rhombohedral B and black As (not its usual form).", "The relaxed crystal is itself among the listed phases, one from the Materials Project, and the Materials Project or the COD lists a sample in its space group.", "No moments survive from a start with parallel spins.", "The band gap is indirect, from the zone-boundary point k = (0, 0, 1.5) to the zone-boundary point k = (0.5, 0, 0.5). The least direct gap lies at the zone-boundary point k = (0, 0, 1.5). Here k is in the reciprocal axes of the conventional cell."]}, "run_times": {"relaxation_and_ground_state": ["r²SCAN single point, 2 runs (14 atoms): 4 s (7×7×7 k-mesh) and 13 s (80 k-points, spin-polarised) on 4 vCPUs.", "r²SCAN relaxation (14 atoms, 80 k-points, 5 steps): 6 s on 4 vCPUs (AMD EPYC).", "r²SCAN single point with band energies, 2 runs (14 atoms, 80 k-points): 4 s (bands at 71 k-points) and 4 s (bands at 54 k-points) on 4 vCPUs (AMD EPYC).", "Together these used 2.1 vCPU-minutes."]}}